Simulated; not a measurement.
{"formula": "AgBi2TeS3", "space_group": "R-3m", "property": "band gap", "method": {"name": "HSE06, without phonons or spin–orbit coupling, but for the values that name the coupling", "program": "dft", "known_error": "In our tests HSE06 closed several narrow gaps, of up to 0.3 eV, and an optical one of 0.75 eV. A zero can also be false where the real crystal has a lower symmetry."}, "notes": ["The calculation keeps the crystal's symmetry, so it could miss a gap that needs orbitals or charges to order, or atoms to pair."], "values": {"band_gap_eV": 0.0, "band_gap_with_spin_orbit_eV": 0.0}, "structure": {"cell": {"a": 8.098, "c": 20.146}, "sites": [["Ag", "6c", 0, 0, 0.4105], ["Bi", "3a", 0, 0, 0], ["Bi", "9d", 0.5, 0, 0.5], ["Te", "6c", 0, 0, 0.2665], ["S", "18h", 0.1579, 0.8421, 0.0877]], "relaxed_in": "r²SCAN+rVV10", "starting_structure": "a calculated one from the Alexandria database"}, "ground_state": {"method": "r²SCAN+rVV10", "program": "dft", "energy_above_hull_meV_per_atom": 110, "band_gap_eV": 0.0, "band_gap_with_spin_orbit_eV": 0.0, "magnetic_order": "none"}, "notes_on_the_results": {"notes": ["When HSE06 is made self-consistent with spin–orbit coupling, there is still no gap."]}, "run_times": {"this_property": ["HSE06 single point with band energies (14 atoms, 50 k-points, bands at 7 k-points): 63 s on 16 vCPUs (AMD EPYC).", "HSE06 single point (14 atoms, 50 k-points): 26 s on 16 vCPUs (AMD EPYC).", "r²SCAN+SOC single point with band energies (14 atoms, 4×4×4 k-mesh, with a search for the band edges over many further k-points): 18 s on 16 vCPUs (AMD EPYC).", "HSE06+SOC single point with band energies (14 atoms, 50 k-points, bands at 4 k-points): 4.2 min on 32 vCPUs (AMD EPYC).", "r²SCAN single point, 2 runs (14 atoms): 9 s (3×3×3 k-mesh) and 24 s (6×6×6 k-mesh) on 4 vCPUs (AMD EPYC).", "r²SCAN single point with band energies (14 atoms, 5×5×5 k-mesh, bands at 65 k-points): 15 s on 16 vCPUs (AMD EPYC).", "Together these used 2.8 vCPU-hours."]}}